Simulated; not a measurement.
{"formula": "Pd3P2S8", "space_group": "P-3m1", "property": "point defect", "of": {"defect": "interstitial Cu"}, "method": {"name": "HSE06 supercell at one k-point, with the atoms held where r²SCAN+rVV10 left them after a search in PBEsol, and corrected for its size", "program": "VASP 6.6.1, with our DFT code for the band gap and the permittivities, and pydefect 0.10.1 for the correction", "known_error": "This sort of defect wasn't checked systematically, but donors' levels deeper than 0.1 eV were 0.3 eV from measured ones on average, and anion vacancies' 0.5 eV."}, "notes": ["Charges from +3 to −3 were calculated, in a supercell of 52 atoms whose images lie 10.0 Å apart. There, at one mean-value k-point, away from Γ, VASP relaxed 17 defect structures with PBEsol, and then, with r²SCAN+rVV10, the best at each charge that the defect held. A relaxation stops, often at its first step in the second functional, once it is predicted to gain under 4 meV more in the first or 8 meV in the second, and that gain is counted. One that runs out of steps may have up to 50 meV left. The size correction (after Kumagai and Oba) uses a static permittivity of 6.9 to 8.1 by axis.", "Each charge's spin was chosen in PBEsol, at a k-point that splits degenerate levels, so a higher one may be the true one. Only its likeliest places were calculated, so a lower one may have been missed. Only the nearest neighbours are listed, so longer bonds may be left out.", "In such a compound of Pd, HSE06's gap may be too wide as well as too narrow, and the levels' depths err with it.", "The remaining notes are on the crystal's structure and ground state.", "The gap in r²SCAN+rVV10 is typically 20 to 30% too narrow, by our tests."], "values": {"host_band_gap_eV": 2.6, "stable_charges": [1, 0], "transition_levels": [{"charges": "+1/0", "above_valence_band_eV": 2.09, "below_conduction_band_eV": 0.51}]}, "structure": {"cell": {"a": 6.882, "c": 7.242}, "sites": [["Pd", "3e", 0.5, 0, 0], ["P", "2d", "1/3", "2/3", 0.3333], ["S", "2d", "1/3", "2/3", 0.5972], ["S", "6i", 0.1794, 0.8206, 0.1872]], "relaxed_in": "r²SCAN+rVV10", "starting_structure": "a measured one from the Crystallography Open Database"}, "ground_state": {"method": "r²SCAN+rVV10", "program": "our DFT code", "energy_above_hull_meV_per_atom": 0, "magnetic_order": "none"}, "notes_on_the_results": {"notes": ["VASP then ran HSE06 on three of the defect's structures and on the perfect cell, with the atoms held. Those are the states that were stable in r²SCAN or might become so, and the hybrid hasn't tested any other charge. The valence-band top is the perfect cell's highest level, moved by r²SCAN's step from its k-point to the true top, and the gap of 2.6 eV is HSE06's by our DFT code.", "As the Fermi level rises through the gap, the defect's charge goes from +1 to 0. (+1/0) lies 2.09 eV above the valence-band top and 0.51 eV below the conduction-band bottom. No negative state was found to be stable in the gap.", "Counting from the valence-band top, the study from r²SCAN+rVV10's energies, in the same gap, has (+1/0) at 1.97 eV.", "At a charge of +1, it has 3 S at 2.20 to 2.25 Å. At a charge of 0, with one unpaired electron and 63% of the atoms' spin on one Pd, it has 3 S at 2.22 to 2.28 Å and 2 Pd at 2.64 to 2.70 Å.", "Where Cu has a partly filled d or f shell, its levels are less sure, since its structures and spins are r²SCAN's, and a hybrid too can misplace such a shell. This method has missed carriers that trap themselves on low-spin Co in its oxides, so it may miss one on Pd here, and a level near a band edge may in truth be deeper."]}, "run_times": {"this_property": ["Our DFT code, r²SCAN single point, 2 runs (13 atoms): 10 s (48 k-points) and 12 s (144 k-points) on 4 vCPUs (AMD EPYC).", "Our DFT code, r²SCAN single point with band energies, 3 runs (13 atoms): from 9 s (48 k-points, bands at 19 k-points) to 13 s (48 k-points, bands at 40 k-points) on 4 vCPUs (AMD EPYC), summing to 33 s.", "Our DFT code, HSE06 single point (13 atoms, 48 k-points): 34 s on 16 vCPUs (AMD EPYC).", "Our DFT code, r²SCAN DFPT Γ-point phonons, permittivity and Born charges with their ground state (13 atoms, 4×4×4 k-mesh, further k-points of its own for the field's response): 40 s on 16 vCPUs (AMD EPYC).", "pydefect, finite-size charge corrections, 24 runs: 2 to 3 s each on 4 vCPUs, summing to 51 s.", "Its runs, timed or not, include those on the perfect crystal, and the semilocal search for the defect's structures."]}}